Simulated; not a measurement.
{"formula": "YInTeS", "space_group": "R3m", "property": "electronic permittivity and Born charges", "method": {"name": "HSE06 perturbation theory, with the ions held, on the structure from r²SCAN+rVV10", "program": "dft", "known_error": "In our tests of HSE06 on 19 crystals without moments, the electronic permittivity was typically 2% from the measured one, and at worst 35% too low."}, "notes": ["The indices and the reflectance, at normal incidence, hold well below the gap and above the vibrations, and the polarisability is by Clausius and Mossotti's relation. A single permittivity is a mean over directions, and the single index and the reflectance follow from the mean electronic permittivity. The principal indices are listed lowest first, and the birefringence is their spread.", "Tensors have x along a and y in the plane of a and b, and a Born tensor is that of the atom at its site's listed position, with a row for each direction of the field.", "The structure's stability wasn't tested in HSE06.", "The values leave out spin–orbit coupling.", "The remaining notes are on the crystal's structure and ground state.", "Without spin–orbit coupling, a narrow gap in r²SCAN+rVV10 of a compound of Sb, Te, Hg or Tl can be too wide as well as too narrow."], "caution": "Some of these results are doubtful; see the notes after them.", "structure": {"cell": {"a": 4.193, "c": 23.434}, "sites": [["Y", "3a", 0, 0, 0], ["In", "3a", 0, 0, 0.1602], ["Te", "3a", 0, 0, 0.5811], ["S", "3a", 0, 0, 0.3842]], "relaxed_in": "r²SCAN+rVV10", "starting_structure": "a calculated one from the Alexandria database"}, "values": {"electronic_permittivity": 8.85, "refractive_index": 2.97, "principal_refractive_indices": [2.905, 2.905, 3.11], "birefringence": 0.205, "reflectance_below_the_gap": 0.247, "electronic_polarisability_Å3_per_formula_unit": 20.5, "electronic_permittivity_tensor": [[8.44, 0, 0], [0, 8.44, 0], [0, 0, 9.67]], "born_charges_e": [{"site": "Y", "mean": 4.23}, {"site": "In", "mean": 2.1, "tensor": [[1.95, 0, 0], [0, 1.95, 0], [0, 0, 2.38]]}, {"site": "Te", "mean": -3.01, "tensor": [[-2.95, 0, 0], [0, -2.95, 0], [0, 0, -3.12]]}, {"site": "S", "mean": -3.32, "tensor": [[-3.23, 0, 0], [0, -3.23, 0], [0, 0, -3.49]]}]}, "ground_state": {"method": "r²SCAN+rVV10", "program": "dft", "energy_above_hull_meV_per_atom": 113, "magnetic_order": "none"}, "notes_on_the_results": {"notes": ["Those differ slightly, which adds to the error of any difference between the runs, and can by itself fail a check.", "The field's first k-mesh was too coarse, so HSE06's response is from a finer one.", "Where the gap without exact exchange is narrow or closed, as it is here, HSE06's electronic permittivity can be far off."]}, "run_times": {"this_property": ["HSE06 single point (4 atoms, 49 k-points): 18 s on 16 vCPUs (Intel Xeon).", "HSE06 DFPT permittivity and Born charges with their ground state (4 atoms, 49 k-points): 3.1 min on 16 vCPUs (Intel Xeon).", "r²SCAN DFPT permittivity and Born charges with their ground state (4 atoms, 49 k-points): 53 s on 4 vCPUs (Intel Xeon).", "r²SCAN DFPT permittivity and Born charges with their ground state (4 atoms, 196 k-points, further k-points of its own for the field's response): 49 s on 4 vCPUs (Intel Xeon).", "HSE06 DFPT permittivity and Born charges with their ground state (4 atoms, 196 k-points, further k-points of its own for the field's response): 46 s on 32 vCPUs (Intel Xeon).", "Together these used 86 vCPU-minutes."]}}